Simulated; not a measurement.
{"material": "amorphous SiO₂/largely crystalline HfO₂ with an oxide layer of 50% B and 50% Ce", "family": "dipole layers between amorphous silica and largely crystalline hafnia", "design": {"dopant": "B", "codopant": "Ce", "share": 50}, "added_cations_1e14_per_cm2": {"B": 3.63, "Ce": 3.63}, "method": "Learned potentials made this structure. NEP89 quenched the two films, and PET-MAD relaxed them, and then, with every mass set to 25 u, melted the middle of the stack at 5000 K, held it at 3200 K for 4.5 ps, cooled it to 1400 K in 9 ps and then to 100 K, and relaxed it. r²SCAN at 500 eV (PAW, Γ point, dipole correction) then relaxed it for up to 12 steps, towards 0.12 eV/Å. Atoms tagged 0 stayed where the potentials put them, and those tagged 2 moved as one body. The undoped stacks' and crystalline oxides' values were calculated beforehand in the DFT code, with the same PAW files. A threshold shift is the vacuum step of a blank, which is the same stack with a layer of HfO₂, less this stack's.", "check_against_measurements": "This method missed its check: for six elements, differences between mean shifts were 0.32 V off, where 0.25 was allowed and predicting no change gives 0.44. That supports a large change's direction, and not its size. The other quantities are unchecked. No measured shift was compared for B. No measured shift was compared for Ce.", "limits": "There is no silicon channel, gate metal or fixed charge, and the layer was put at the interface by hand. The potentials have no explicit long-range electrostatics. PET-MAD's energies favour large dipoles more than r²SCAN's do, so it probably exaggerates differences between layers. The slab's free faces can set its gap. The melt's height is fixed by an assumed volume for each oxide, which the added thickness mostly repeats.", "note": "This is one small glass. Its step scatters from glass to glass by 0.6 to 1.2 V, depending on the layer, so only the mean of many is a prediction. A state's shares are as the DFT code divides it among the atoms, and another division would give other shares.", "zero_of_the_shifts": "The blank only adds HfO₂ to HfO₂, which should shift nothing, yet its vacuum step lies 0.26 ± 0.05 V from that of the stack with no layer, for an unknown cause. So the zero of these shifts is unsure by about that much, and those from the blank were mostly more negative than the measured ones.", "threshold_shift_of_all_cells_V": {"mean": -0.518, "standard_error": 0.064, "cells": 124, "mean_from_the_stack_with_no_layer": -0.257}, "r2SCAN": {"vacuum_step_hafnia_less_silica_eV": -0.618, "slab_gap_eV": 1.056, "highest_filled_state_shares": {"Si": 0.0, "O": 0.78, "Hf": 0.02, "Ce": 0.2, "B": 0.0}, "lowest_empty_state_shares": {"Si": 0.0, "O": 0.04, "Hf": 0.0, "Ce": 0.96, "B": 0.0}, "threshold_shift_V": -1.235, "largest_force_left_eV_per_angstrom": 0.106, "dopants": {"B": {"effective_coordination_number": 2.92, "oxygen_bond_angstrom": 1.37, "share_of_its_oxygens_on_Si": 0.33, "share_of_its_oxygens_on_Hf": 0.58}, "Ce": {"effective_coordination_number": 4.12, "oxygen_bond_angstrom": 2.149, "share_of_its_oxygens_on_Si": 0.44, "share_of_its_oxygens_on_Hf": 0.56}}, "Si_O_Si_bridges": 41, "oxygens_on_one_Si": 14, "O_O_bonds": 0}, "structure_from_the_learned_potentials": {"cell_angstrom": [10.5, 10.5, 29.0], "elements": "Si Si Si O O O O O Si O O O O O O O O O Si O Si O O O Si O O O O O Si O Si O O Si Si O Si Si Si O O O Si O O O Si O O Si O Si Si O O O O O O O O Si O O O Si Si O Si Si Hf O O Hf Hf O Hf O O O O O O Hf O Hf O Hf Hf O O Hf Hf O O O O Hf O O Hf O O O O Hf Hf Hf O Hf O O O O O Hf O O O O O Hf O Hf Hf O Hf O O O Hf O Hf O O O O O Hf O O O Ce O O O O O O O O Ce O O O B O B B Ce B O O Ce", "tags": "1010001100100101101101001010101101011000111101100110110100011001010110001221222122211212222212121222111211211122111121211121212211112222212111211111111111111111111111", "positions_angstrom": [[4.65, 8.072, 11.323], [5.356, 6.507, 5.805], [5.498, 1.721, 9.13], [4.18, 5.397, 5.644], [1.628, 4.806, 5.573], [1.114, 8.47, 7.739], [2.027, 1.631, 9.84], [5.215, 4.293, 12.368], [8.049, 5.33, 6.017], [6.78, 2.412, 8.47], [0.579, 5.945, 17.86], [6.089, 2.103, 5.953], [2.906, 4.525, 7.868], [2.933, 3.124, 11.771], [0.042, 10.028, 5.941], [8.042, 3.42, 11.318], [10.128, 5.083, 11.663], [6.75, 5.894, 5.212], [2.901, 5.595, 9.087], [6.4, 1.081, 12.617], [1.043, 8.726, 6.147], [5.31, 7.941, 9.834], [2.514, 9.02, 5.588], [9.442, 9.755, 8.273], [0.461, 1.814, 9.432], [4.476, 9.098, 7.491], [7.039, 5.604, 13.517], [7.927, 3.803, 6.526], [2.126, 6.93, 16.027], [8.487, 1.21, 6.722], [9.282, 4.108, 10.606], [3.06, 8.396, 11.141], [0.017, 8.71, 8.897], [9.553, 10.067, 12.602], [3.513, 2.834, 5.932], [2.557, 1.579, 11.379], [10.234, 0.91, 12.074], [0.571, 7.324, 5.487], [4.574, 1.642, 6.305], [4.758, 7.742, 8.325], [4.251, 3.864, 11.15], [10.034, 0.939, 10.444], [5.881, 0.427, 10.022], [4.927, 2.781, 10.188], [0.358, 5.767, 5.926], [10.445, 3.306, 9.781], [1.012, 9.149, 10.127], [5.62, 6.753, 7.388], [9.351, 6.058, 8.452], [1.553, 5.738, 9.99], [8.673, 5.055, 9.471], [4.083, 9.208, 5.911], [3.972, 5.146, 10.216], [1.057, 5.884, 11.534], [9.804, 0.37, 7.145], [9.703, 7.389, 9.299], [4.896, 7.964, 5.186], [0.142, 5.61, 7.547], [4.504, 1.344, 7.909], [9.755, 2.248, 12.861], [1.864, 5.31, 12.787], [0.369, 1.413, 7.849], [4.37, 0.25, 5.487], [5.448, 5.671, 13.259], [9.456, 5.36, 5.19], [0.931, 7.509, 11.8], [3.315, 7.041, 8.492], [0.58, 6.846, 16.546], [5.428, 0.333, 11.581], [8.207, 6.273, 7.338], [3.06, 4.377, 6.245], [7.349, 2.369, 6.934], [4.962, 4.362, 16.183], [9.874, 5.115, 23.758], [6.377, 7.922, 23.813], [1.26, 0.353, 19.525], [1.127, 9.073, 23.382], [9.876, 10.364, 23.759], [8.124, 3.822, 23.387], [6.993, 4.424, 15.979], [1.126, 7.603, 21.992], [1.124, 5.078, 21.8], [2.874, 5.115, 23.753], [10.31, 6.147, 15.26], [8.161, 6.593, 17.26], [2.876, 1.239, 22.283], [4.721, 0.393, 18.32], [8.127, 9.072, 23.386], [6.372, 2.672, 23.814], [6.374, 1.236, 22.289], [1.125, 3.823, 23.381], [8.123, 2.351, 22.0], [6.508, 1.943, 17.973], [2.876, 6.489, 22.283], [8.252, 10.374, 19.658], [4.634, 10.328, 21.801], [4.785, 8.029, 18.93], [2.876, 7.925, 23.809], [4.631, 5.079, 21.802], [4.626, 3.822, 23.384], [2.83, 6.132, 20.067], [6.4, 0.674, 19.959], [8.23, 5.888, 15.213], [8.126, 7.602, 21.997], [7.902, 1.639, 14.984], [4.892, 6.846, 12.313], [8.124, 5.075, 21.803], [8.447, 8.694, 16.912], [8.234, 6.371, 19.345], [9.707, 1.242, 16.22], [4.628, 7.603, 21.995], [9.873, 1.236, 22.286], [5.721, 4.659, 18.132], [9.881, 0.884, 20.175], [5.281, 2.89, 14.739], [6.422, 6.392, 20.169], [8.124, 10.326, 21.804], [1.982, 2.703, 17.023], [6.375, 5.113, 23.76], [8.247, 8.508, 19.063], [6.653, 9.419, 16.437], [3.673, 5.654, 17.291], [1.124, 10.328, 21.799], [7.575, 3.58, 17.766], [9.878, 7.924, 23.809], [4.103, 9.685, 19.738], [4.629, 9.073, 23.384], [1.123, 2.352, 21.992], [1.111, 5.243, 19.631], [9.266, 2.944, 17.031], [9.086, 4.241, 14.293], [10.021, 6.451, 20.215], [6.377, 6.486, 22.287], [4.626, 2.353, 21.994], [9.874, 6.487, 22.285], [6.376, 10.363, 23.762], [2.877, 10.365, 23.752], [2.256, 4.509, 15.841], [2.873, 2.675, 23.807], [4.726, 5.673, 14.699], [4.668, 6.117, 19.184], [0.837, 2.284, 15.379], [9.876, 2.674, 23.811], [2.245, 9.199, 19.332], [0.612, 3.926, 13.928], [3.916, 2.426, 16.512], [10.461, 8.305, 16.696], [5.461, 9.275, 12.074], [8.856, 0.144, 17.782], [8.127, 7.831, 14.843], [1.012, 1.026, 17.624], [4.874, 0.569, 15.159], [8.517, 4.446, 19.183], [6.807, 10.177, 14.588], [3.854, 0.69, 11.636], [1.369, 1.045, 12.311], [2.917, 1.08, 20.189], [1.704, 8.38, 11.012], [1.677, 3.558, 18.767], [5.817, 1.057, 18.69], [2.675, 5.736, 16.354], [10.396, 8.611, 14.033], [4.69, 1.851, 15.411], [9.094, 10.016, 15.341], [1.401, 9.546, 14.371], [7.473, 3.006, 13.361]]}, "structure_after_r2SCAN": {"cell_angstrom": [10.5, 10.5, 29.0], "elements": "Si Si Si O O O O O Si O O O O O O O O O Si O Si O O O Si O O O O O Si O Si O O Si Si O Si Si Si O O O Si O O O Si O O Si O Si Si O O O O O O O O Si O O O Si Si O Si Si Hf O O Hf Hf O Hf O O O O O O Hf O Hf O Hf Hf O O Hf Hf O O O O Hf O O Hf O O O O Hf Hf Hf O Hf O O O O O Hf O O O O O Hf O Hf Hf O Hf O O O Hf O Hf O O O O O Hf O O O Ce O O O O O O O O Ce O O O B O B B Ce B O O Ce", "tags": "1010001100100101101101001010101101011000111101100110110100011001010110001221222122211212222212121222111211211122111121211121212211112222212111211111111111111111111111", "positions_angstrom": [[4.674, 7.998, 11.328], [5.356, 6.507, 5.805], [5.51, 1.696, 9.124], [4.18, 5.397, 5.644], [1.628, 4.806, 5.573], [1.114, 8.47, 7.739], [2.062, 1.558, 9.824], [5.205, 4.211, 12.349], [8.049, 5.33, 6.017], [6.78, 2.412, 8.47], [0.628, 5.716, 17.842], [6.089, 2.103, 5.953], [2.906, 4.525, 7.868], [2.915, 3.045, 11.764], [0.042, 10.028, 5.941], [8.09, 3.337, 11.314], [10.133, 5.044, 11.667], [6.75, 5.894, 5.212], [2.902, 5.589, 9.088], [6.499, 0.973, 12.576], [1.043, 8.726, 6.147], [5.325, 7.888, 9.832], [2.514, 9.02, 5.588], [9.442, 9.755, 8.273], [0.492, 1.768, 9.44], [4.476, 9.098, 7.491], [7.078, 5.464, 13.5], [7.927, 3.803, 6.526], [2.187, 6.714, 16.039], [8.487, 1.21, 6.722], [9.308, 4.062, 10.604], [3.083, 8.323, 11.158], [0.017, 8.71, 8.897], [9.602, 9.967, 12.61], [3.513, 2.834, 5.932], [2.598, 1.485, 11.36], [10.304, 0.788, 12.068], [0.571, 7.324, 5.487], [4.574, 1.642, 6.305], [4.758, 7.742, 8.325], [4.226, 3.81, 11.141], [10.081, 0.866, 10.438], [5.919, 0.39, 9.99], [4.909, 2.742, 10.171], [0.358, 5.767, 5.926], [10.492, 3.259, 9.808], [1.038, 9.092, 10.13], [5.62, 6.753, 7.388], [9.351, 6.058, 8.452], [1.547, 5.712, 9.981], [8.714, 5.018, 9.462], [4.083, 9.208, 5.911], [3.955, 5.11, 10.226], [1.066, 5.822, 11.533], [9.804, 0.37, 7.145], [9.691, 7.392, 9.29], [4.896, 7.964, 5.186], [0.142, 5.61, 7.547], [4.504, 1.344, 7.909], [9.874, 2.158, 12.834], [1.877, 5.227, 12.774], [0.369, 1.413, 7.849], [4.37, 0.25, 5.487], [5.49, 5.565, 13.242], [9.456, 5.36, 5.19], [0.954, 7.445, 11.798], [3.315, 7.041, 8.492], [0.639, 6.649, 16.55], [5.494, 0.26, 11.554], [8.207, 6.273, 7.338], [3.06, 4.377, 6.245], [7.349, 2.369, 6.934], [5.025, 4.174, 16.127], [9.883, 4.744, 23.735], [6.386, 7.551, 23.79], [1.273, -0.0, 19.491], [1.136, 8.702, 23.359], [9.885, 9.994, 23.736], [8.133, 3.452, 23.364], [7.057, 4.2, 15.92], [1.135, 7.232, 21.968], [1.133, 4.708, 21.777], [2.883, 4.744, 23.73], [10.368, 5.968, 15.252], [8.19, 6.368, 17.224], [2.885, 0.869, 22.26], [4.718, 0.122, 18.256], [8.136, 8.701, 23.363], [6.381, 2.302, 23.791], [6.384, 0.865, 22.266], [1.134, 3.452, 23.358], [8.132, 1.981, 21.977], [6.544, 1.657, 17.965], [2.885, 6.118, 22.26], [8.259, 10.085, 19.64], [4.643, 9.958, 21.778], [4.824, 7.718, 18.931], [2.885, 7.554, 23.786], [4.64, 4.709, 21.779], [4.635, 3.452, 23.361], [2.848, 5.815, 20.049], [6.377, 0.339, 19.923], [8.28, 5.715, 15.203], [8.135, 7.231, 21.974], [7.963, 1.427, 14.938], [4.957, 6.779, 12.322], [8.134, 4.705, 21.78], [8.483, 8.47, 16.892], [8.25, 6.103, 19.314], [9.802, 0.984, 16.232], [4.637, 7.233, 21.972], [9.882, 0.866, 22.263], [5.776, 4.399, 18.073], [9.905, 0.546, 20.164], [5.335, 2.715, 14.665], [6.444, 6.054, 20.149], [8.134, 9.956, 21.781], [2.053, 2.438, 16.988], [6.384, 4.742, 23.737], [8.29, 8.232, 19.05], [6.705, 9.24, 16.423], [3.703, 5.379, 17.282], [1.133, 9.958, 21.776], [7.606, 3.297, 17.711], [9.888, 7.554, 23.786], [4.136, 9.39, 19.688], [4.638, 8.702, 23.361], [1.132, 1.981, 21.969], [1.122, 4.959, 19.605], [9.304, 2.69, 16.977], [9.151, 4.096, 14.261], [10.026, 6.136, 20.194], [6.386, 6.116, 22.264], [4.635, 1.983, 21.971], [9.884, 6.117, 22.262], [6.385, 9.992, 23.739], [2.886, 9.995, 23.729], [2.267, 4.291, 15.812], [2.882, 2.304, 23.784], [4.777, 5.529, 14.689], [4.69, 5.808, 19.176], [0.883, 2.088, 15.354], [9.885, 2.304, 23.788], [2.285, 8.872, 19.271], [0.68, 3.788, 13.943], [3.981, 2.219, 16.433], [10.513, 8.104, 16.71], [5.498, 9.205, 12.049], [8.91, -0.102, 17.783], [8.182, 7.649, 14.835], [1.07, 0.77, 17.593], [4.935, 0.388, 15.057], [8.546, 4.182, 19.106], [6.871, 9.978, 14.562], [3.932, 0.655, 11.626], [1.446, 0.86, 12.277], [2.914, 0.743, 20.151], [1.726, 8.314, 11.009], [1.719, 3.307, 18.699], [5.823, 0.76, 18.65], [2.7, 5.5, 16.357], [10.487, 8.472, 14.037], [4.752, 1.667, 15.332], [9.132, 9.81, 15.336], [1.449, 9.452, 14.421], [7.54, 2.852, 13.363]]}, "run_times": ["melt and quench of 2 cells with the learned potential PET-MAD, 64 runs (166 atoms): 3,548 to 6,232 s each on 4 vCPUs (AMD EPYC, Intel Xeon).", "r²SCAN relaxation, 127 runs (166 atoms): 503 to 9,206 s each on 16 vCPUs (AMD EPYC, Intel Xeon).", "HSE06 single point, 4 runs (166 atoms): 653 to 1,732 s each on 16 vCPUs (AMD EPYC, Intel Xeon)."]}